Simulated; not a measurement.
{"material": "amorphous SiO₂/largely crystalline HfO₂ with an oxide layer of 75% Mg and 25% Ga", "family": "dipole layers between amorphous silica and largely crystalline hafnia", "design": {"dopant": "Ga", "codopant": "Mg", "share": 75}, "added_cations_1e14_per_cm2": {"Ga": 1.81, "Mg": 5.44}, "method": "Learned potentials made this structure. NEP89 quenched the two films, and PET-MAD relaxed them, and then, with every mass set to 25 u, melted the middle of the stack at 5000 K, held it at 3200 K for 4.5 ps, cooled it to 1400 K in 9 ps and then to 100 K, and relaxed it. r²SCAN at 500 eV (PAW, Γ point, dipole correction) then relaxed it for up to 12 steps, towards 0.12 eV/Å. Atoms tagged 0 stayed where the potentials put them, and those tagged 2 moved as one body. The undoped stacks' and crystalline oxides' values were calculated beforehand in the DFT code, with the same PAW files. A threshold shift is the vacuum step of a blank, which is the same stack with a layer of HfO₂, less this stack's.", "check_against_measurements": "This method missed its check: for six elements, differences between mean shifts were 0.32 V off, where 0.25 was allowed and predicting no change gives 0.44. That supports a large change's direction, and not its size. The other quantities are unchecked. No measured shift was compared for Ga.", "limits": "There is no silicon channel, gate metal or fixed charge, and the layer was put at the interface by hand. The potentials have no explicit long-range electrostatics. PET-MAD's energies favour large dipoles more than r²SCAN's do, so it probably exaggerates differences between layers. The slab's free faces can set its gap. The melt's height is fixed by an assumed volume for each oxide, which the added thickness mostly repeats.", "note": "This is one small glass. Its step scatters from glass to glass by 0.6 to 1.2 V, depending on the layer, so only the mean of many is a prediction. A state's shares are as the DFT code divides it among the atoms, and another division would give other shares.", "zero_of_the_shifts": "The blank only adds HfO₂ to HfO₂, which should shift nothing, yet its vacuum step lies 0.26 ± 0.05 V from that of the stack with no layer, for an unknown cause. So the zero of these shifts is unsure by about that much, and those from the blank were mostly more negative than the measured ones. This layer's mean shift is negative from the blank and positive from the stack with no layer, so the calculation doesn't show which way it moves a threshold.", "threshold_shift_of_all_cells_V": {"mean": -0.257, "standard_error": 0.077, "cells": 128, "mean_from_the_stack_with_no_layer": 0.007}, "r2SCAN": {"vacuum_step_hafnia_less_silica_eV": -1.485, "slab_gap_eV": 3.361, "highest_filled_state_shares": {"O": 0.94, "Si": 0.04, "Hf": 0.0, "Mg": 0.02, "Ga": 0.0}, "lowest_empty_state_shares": {"O": 0.45, "Si": 0.01, "Hf": 0.53, "Mg": 0.01, "Ga": 0.01}, "threshold_shift_V": 0.068, "largest_force_left_eV_per_angstrom": 0.068, "dopants": {"Ga": {"effective_coordination_number": 4.75, "oxygen_bond_angstrom": 1.923, "share_of_its_oxygens_on_Si": 0.67, "share_of_its_oxygens_on_Hf": 0.56}, "Mg": {"effective_coordination_number": 4.13, "oxygen_bond_angstrom": 1.999, "share_of_its_oxygens_on_Si": 0.83, "share_of_its_oxygens_on_Hf": 0.28}}, "Si_O_Si_bridges": 36, "oxygens_on_one_Si": 24, "O_O_bonds": 0}, "structure_from_the_learned_potentials": {"cell_angstrom": [10.5, 10.5, 28.0], "elements": "O O O O O O Si O O O O O Si Si O O Si O O Si O O Si Si O O O Si O Si Si O O O O O Si O O O Si O O Si Si Si O Si Si Si Si Si O O Si Si O O O O O Si O O Si O O O O O O O Hf O Hf Hf O Hf Hf Hf O Hf O O O O O O O Hf Hf O Hf Hf O O O O Hf O O O Hf O O O O Hf O O O O O Hf O O O Hf Hf Hf O Hf O O O Hf Hf O O O O O O O O O O Hf Hf O O O Hf O O Mg Mg O Mg O Ga O Mg O O O Mg Mg O O Ga", "tags": "11011101000011110100001111110101011001101010001011111001111110011000000121112121222212212121211121221121211211122111211112222122112212222121112211111111111111111", "positions_angstrom": [[6.444, 3.55, 11.291], [0.721, 9.417, 11.106], [5.738, 10.232, 6.213], [6.766, 6.904, 13.482], [8.871, 3.425, 12.452], [1.665, 5.884, 15.258], [6.43, 6.566, 7.442], [8.139, 6.119, 11.421], [1.25, 0.537, 7.326], [0.655, 1.933, 5.206], [3.642, 8.702, 6.652], [6.142, 5.999, 8.963], [9.734, 3.883, 15.415], [5.066, 6.684, 9.993], [10.039, 1.387, 9.034], [7.244, 1.347, 11.524], [0.728, 7.141, 7.842], [2.326, 2.002, 9.238], [9.621, 7.134, 5.296], [8.644, 1.46, 8.181], [10.139, 5.967, 7.6], [3.02, 0.403, 5.533], [7.39, 2.836, 12.43], [1.73, 4.726, 14.12], [8.004, 8.763, 12.145], [2.116, 9.899, 13.103], [1.12, 1.495, 11.849], [9.652, 7.495, 15.768], [0.461, 9.756, 5.101], [7.273, 7.317, 11.94], [0.999, 1.764, 8.363], [4.248, 5.674, 10.993], [2.16, 6.698, 7.19], [0.864, 7.329, 9.437], [4.994, 1.802, 9.944], [4.944, 6.432, 6.727], [1.363, 0.512, 5.71], [7.539, 2.337, 9.053], [2.592, 3.476, 14.563], [7.773, 0.113, 7.955], [3.63, 1.047, 9.496], [8.379, 9.39, 5.784], [8.133, 4.315, 15.333], [7.14, 9.61, 6.841], [4.124, 10.233, 6.591], [3.674, 7.267, 7.362], [6.861, 2.322, 13.868], [10.28, 2.947, 6.191], [1.037, 7.786, 10.97], [2.87, 10.298, 14.478], [3.27, 6.264, 12.16], [6.498, 2.243, 10.29], [3.924, 6.732, 13.543], [0.056, 8.493, 7.247], [9.87, 8.713, 5.794], [1.787, 0.086, 11.655], [2.563, 7.524, 11.42], [9.306, 6.352, 14.669], [0.142, 4.249, 14.041], [1.71, 6.774, 19.182], [3.588, 9.688, 17.706], [9.252, 5.818, 6.244], [8.962, 2.128, 6.729], [5.907, 7.64, 11.02], [6.49, 10.292, 15.892], [9.746, 4.379, 5.6], [3.961, 7.389, 8.957], [6.796, 8.162, 7.505], [7.65, 5.815, 6.649], [4.055, 0.388, 8.084], [0.745, 3.134, 7.506], [3.117, 0.057, 10.677], [5.23, 6.661, 21.369], [9.852, 2.268, 15.315], [7.243, 0.673, 18.337], [1.516, 5.649, 17.456], [5.229, 2.777, 22.842], [7.161, 7.705, 18.365], [3.479, 4.073, 22.472], [1.943, 0.227, 17.723], [1.73, 2.778, 22.845], [6.981, 9.324, 22.47], [10.48, 0.294, 21.084], [6.979, 2.824, 20.888], [5.417, 3.917, 15.935], [5.232, 8.029, 22.84], [5.229, 10.47, 22.894], [8.316, 9.428, 18.842], [3.478, 2.822, 20.888], [3.966, 2.528, 15.584], [3.48, 9.324, 22.47], [8.837, 4.316, 19.39], [6.977, 4.073, 22.472], [10.161, 3.104, 18.843], [3.676, 9.007, 14.968], [4.927, 4.231, 18.954], [3.48, 0.296, 21.08], [3.242, 6.901, 17.116], [8.728, 6.66, 21.37], [10.483, 8.074, 20.884], [10.462, 10.18, 17.411], [8.864, 1.53, 19.279], [10.48, 9.321, 22.471], [1.619, 1.648, 19.207], [3.481, 5.546, 21.083], [6.885, 5.569, 17.954], [5.656, 1.528, 19.215], [1.729, 6.66, 21.368], [3.2, 1.853, 17.267], [3.154, 4.402, 17.122], [9.389, 0.319, 13.488], [8.73, 8.028, 22.841], [8.729, 10.47, 22.899], [6.945, 3.81, 18.993], [3.836, 1.058, 14.281], [7.564, 2.653, 17.467], [10.48, 2.821, 20.89], [9.954, 0.236, 15.463], [10.197, 8.563, 18.821], [3.179, 3.154, 18.806], [5.775, 1.256, 16.142], [5.231, 1.41, 21.37], [3.481, 8.073, 20.886], [1.729, 5.219, 22.895], [5.229, 5.22, 22.897], [4.929, 5.56, 17.261], [1.73, 1.41, 21.372], [8.731, 2.779, 22.845], [10.426, 4.268, 16.857], [5.733, 6.728, 15.838], [8.726, 5.219, 22.898], [6.978, 5.546, 21.082], [1.438, 4.189, 18.946], [6.983, 8.074, 20.885], [1.729, 8.028, 22.839], [6.982, 0.298, 21.082], [1.73, 10.469, 22.898], [3.297, 8.126, 18.791], [10.479, 4.074, 22.474], [1.58, 9.313, 19.163], [5.172, 7.164, 19.003], [8.845, 7.021, 19.24], [8.732, 1.411, 21.373], [10.477, 5.546, 21.084], [6.273, 9.468, 17.311], [7.455, 10.444, 12.939], [5.308, 7.993, 14.221], [0.078, 7.16, 12.09], [9.532, 5.498, 12.541], [6.393, 9.648, 14.446], [7.406, 6.23, 15.108], [1.655, 0.233, 15.559], [2.96, 7.28, 15.165], [10.117, 8.758, 14.882], [8.052, 0.293, 16.217], [0.174, 7.317, 17.058], [10.199, 2.082, 12.924], [9.854, 8.911, 12.795], [2.109, 5.178, 12.613], [8.172, 7.594, 16.486], [6.94, 2.835, 15.678]]}, "structure_after_r2SCAN": {"cell_angstrom": [10.5, 10.5, 28.0], "elements": "O O O O O O Si O O O O O Si Si O O Si O O Si O O Si Si O O O Si O Si Si O O O O O Si O O O Si O O Si Si Si O Si Si Si Si Si O O Si Si O O O O O Si O O Si O O O O O O O Hf O Hf Hf O Hf Hf Hf O Hf O O O O O O O Hf Hf O Hf Hf O O O O Hf O O O Hf O O O O Hf O O O O O Hf O O O Hf Hf Hf O Hf O O O Hf Hf O O O O O O O O O O Hf Hf O O O Hf O O Mg Mg O Mg O Ga O Mg O O O Mg Mg O O Ga", "tags": "11011101000011110100001111110101011001101010001011111001111110011000000121112121222212212121211121221121211211122111211112222122112212222121112211111111111111111", "positions_angstrom": [[6.477, 3.687, 11.166], [0.802, 9.51, 10.978], [5.738, 10.232, 6.213], [6.838, 7.001, 13.354], [8.905, 3.542, 12.329], [1.707, 5.979, 15.125], [6.43, 6.566, 7.442], [8.212, 6.235, 11.279], [1.25, 0.537, 7.326], [0.655, 1.933, 5.206], [3.642, 8.702, 6.652], [6.142, 5.999, 8.963], [9.806, 3.99, 15.291], [5.098, 6.733, 9.97], [10.038, 1.385, 9.036], [7.253, 1.479, 11.44], [0.728, 7.141, 7.842], [2.338, 2.03, 9.206], [9.621, 7.134, 5.296], [8.644, 1.46, 8.181], [10.139, 5.967, 7.6], [3.02, 0.403, 5.533], [7.414, 2.982, 12.314], [1.781, 4.814, 14.001], [8.067, 8.87, 12.005], [2.122, 9.994, 13.02], [1.167, 1.589, 11.737], [9.764, 7.616, 15.607], [0.461, 9.756, 5.101], [7.34, 7.422, 11.813], [0.999, 1.764, 8.363], [4.317, 5.726, 10.987], [2.16, 6.698, 7.19], [0.9, 7.333, 9.425], [5.001, 1.933, 9.857], [4.944, 6.432, 6.727], [1.363, 0.512, 5.71], [7.551, 2.401, 8.978], [2.656, 3.578, 14.449], [7.773, 0.113, 7.955], [3.663, 1.115, 9.46], [8.379, 9.39, 5.784], [8.222, 4.445, 15.205], [7.14, 9.61, 6.841], [4.124, 10.233, 6.591], [3.674, 7.267, 7.362], [6.85, 2.529, 13.751], [10.28, 2.947, 6.191], [1.116, 7.874, 10.917], [2.944, 10.429, 14.343], [3.324, 6.352, 12.109], [6.503, 2.359, 10.201], [3.969, 6.804, 13.5], [0.056, 8.493, 7.247], [9.87, 8.713, 5.794], [1.838, 0.179, 11.569], [2.642, 7.628, 11.376], [9.403, 6.467, 14.523], [0.2, 4.326, 13.909], [1.827, 6.891, 19.02], [3.693, 9.826, 17.539], [9.252, 5.818, 6.244], [8.962, 2.128, 6.729], [5.946, 7.739, 10.935], [6.571, 10.404, 15.746], [9.746, 4.379, 5.6], [3.961, 7.389, 8.957], [6.796, 8.162, 7.505], [7.65, 5.815, 6.649], [4.055, 0.388, 8.084], [0.745, 3.134, 7.506], [3.215, 0.138, 10.67], [5.343, 6.771, 21.19], [9.906, 2.376, 15.212], [7.337, 0.789, 18.184], [1.609, 5.76, 17.315], [5.342, 2.887, 22.664], [7.263, 7.82, 18.181], [3.592, 4.183, 22.294], [2.05, 0.357, 17.564], [1.843, 2.888, 22.666], [7.094, 9.434, 22.291], [10.593, 0.404, 20.905], [7.093, 2.933, 20.709], [5.498, 4.055, 15.795], [5.345, 8.139, 22.661], [5.342, 10.579, 22.716], [8.411, 9.551, 18.675], [3.591, 2.932, 20.709], [4.081, 2.635, 15.4], [3.593, 9.434, 22.291], [8.964, 4.436, 19.231], [7.09, 4.183, 22.294], [10.274, 3.218, 18.677], [3.743, 9.134, 14.828], [5.041, 4.35, 18.79], [3.593, 0.405, 20.902], [3.328, 7.039, 16.936], [8.841, 6.769, 21.192], [10.596, 8.184, 20.705], [10.555, 10.311, 17.255], [8.971, 1.649, 19.105], [10.593, 9.431, 22.292], [1.744, 1.767, 19.042], [3.594, 5.656, 20.904], [6.999, 5.691, 17.789], [5.735, 1.617, 19.056], [1.842, 6.769, 21.189], [3.302, 1.988, 17.08], [3.248, 4.546, 16.987], [9.425, 0.444, 13.355], [8.843, 8.138, 22.662], [8.842, 10.58, 22.72], [7.069, 3.961, 18.837], [3.921, 1.171, 14.093], [7.648, 2.782, 17.322], [10.594, 2.931, 20.712], [10.032, 0.349, 15.322], [10.295, 8.691, 18.651], [3.293, 3.276, 18.632], [5.872, 1.374, 15.996], [5.344, 1.52, 21.191], [3.594, 8.182, 20.707], [1.842, 5.329, 22.717], [5.342, 5.329, 22.718], [5.017, 5.692, 17.108], [1.843, 1.519, 21.193], [8.844, 2.889, 22.666], [10.515, 4.384, 16.715], [5.878, 6.873, 15.737], [8.839, 5.329, 22.72], [7.091, 5.655, 20.904], [1.541, 4.3, 18.797], [7.096, 8.184, 20.706], [1.842, 8.138, 22.66], [7.095, 0.407, 20.903], [1.844, 10.579, 22.719], [3.403, 8.254, 18.608], [10.592, 4.183, 22.295], [1.684, 9.427, 18.981], [5.273, 7.279, 18.831], [8.955, 7.147, 19.06], [8.845, 1.521, 21.194], [10.59, 5.656, 20.906], [6.355, 9.577, 17.158], [7.505, 10.54, 12.791], [5.371, 8.084, 14.131], [0.149, 7.287, 12.046], [9.596, 5.612, 12.413], [6.456, 9.759, 14.303], [7.512, 6.349, 14.967], [1.744, 0.385, 15.419], [2.924, 7.449, 15.022], [10.233, 8.881, 14.723], [8.138, 0.389, 16.069], [0.294, 7.448, 16.887], [10.241, 2.203, 12.788], [9.912, 9.047, 12.661], [2.147, 5.271, 12.497], [8.297, 7.747, 16.328], [7.021, 2.985, 15.554]]}, "run_times": ["melt and quench of 2 cells with the learned potential PET-MAD, 64 runs (161 atoms): 2,047 to 5,762 s each on 4 vCPUs (AMD EPYC, Intel Xeon).", "r²SCAN relaxation, 128 runs (161 atoms): 95 to 1,109 s each on 16 vCPUs (AMD EPYC, Intel Xeon).", "HSE06 single point, 4 runs (161 atoms): 437 to 727 s each on 16 vCPUs (AMD EPYC, Intel Xeon)."]}